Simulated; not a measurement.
{"formula": "CdAs2O6", "space_group": "P-31m", "property": "lattice thermal conductivity", "of": {"temperature_K": 600}, "method": {"name": "the phonons' Boltzmann equation with three-phonon, four-phonon and isotope scattering, and wave-like tunnelling between branches, on forces from r²SCAN", "program": "The DFT code, phono3py 4.13 and FourPhonon 1.3, with our own scripts for the force constants", "known_error": "In our test of r²SCAN near 300 K on 44 crystals that are bonded in three dimensions, it lay typically 13% above single crystals' measured values and 50% above polycrystals', and one in ten was off by a factor of 2."}, "notes": ["The conductivity is a mean over directions, for the perfect lattice as it is at 0 K, whether or not that survives to this temperature.", "The force constants were fitted to the forces in 100 randomly displaced supercells, with Born charges found by perturbation theory with r²SCAN.", "The strongest bonds set the cubic forces' share, which says little of a loosely held atom.", "The carriers' medians are weighted by the heat that each mode carries, and that of the free path needn't be the product of the other two. These medians follow whichever modes still carry the heat, so more scattering can raise them.", "The carriers' speed along a direction is only its part that way, and the figures that name no direction are of the mean.", "Branches are counted from the lowest at each wavevector.", "The phonons' mesh has 1,089 wavevectors, and a listed mode's share of the heat is that of all its equivalent wavevectors together. The modes nearest Γ also stand for the longer waves that the mesh misses, so their shares, and those of the lowest frequencies, depend on the mesh.", "Tunnelling between branches is in the conductivity, and is left out of the shares of the heat and of the medians.", "Wavevectors q are in the reciprocal axes of the conventional cell.", "The remaining notes are on the crystal's structure and ground state.", "The gap in r²SCAN is typically 20 to 30% too narrow, by our tests."], "values": {"conductivity_W_per_m_K": 5.9, "conductivity_by_axis_W_per_m_K": {"a": 7.2, "b": 7.2, "c": 3.1}, "isotopically_pure_conductivity_W_per_m_K": 5.9, "conductivity_in_100_nm_grains_W_per_m_K": 4.9, "conductivity_by_axis_within_one_100_nm_grain_W_per_m_K": {"a": 6.2, "b": 6.2, "c": 2.4}, "frequency_below_which_heat_is_carried_in_100_nm_grains_cm-1": {"50%": 123, "90%": 413}, "percent_of_heat_by_the_lowest_three_branches_in_100_nm_grains": 50, "lattice_thermal_diffusivity_mm2_per_s": 1.7, "isochoric_heat_capacity_MJ_per_m3_K": 3.37, "heat_carriers": {"median_free_path_nm": 9.2, "median_speed_km_per_s": 3.1, "median_lifetime_ps": 3.6, "percent_of_heat_capacity_that_carries_half_the_heat": 2.7}, "heat_carriers_along_the_best_direction": {"median_speed_km_per_s": 2.5, "median_lifetime_ps": 3.1, "percent_of_heat_capacity_that_carries_half_the_heat": 2.0}, "heat_carriers_along_the_worst_direction": {"median_speed_km_per_s": 2.2, "median_lifetime_ps": 5.4, "percent_of_heat_capacity_that_carries_half_the_heat": 0.46}, "frequency_below_which_heat_is_carried_cm-1": {"50%": 100, "90%": 393}, "percent_of_heat_by_frequency_cm-1": {"0 to 100": 50, "100 to 200": 21, "200 to 300": 9, "300 to 400": 10, "400 to 500": 3, "500 to 600": 3, "over 600": 3}, "percent_of_heat_by_branch": {"1": 16, "2": 20, "3": 22, "4": 5, "5": 3, "6": 5, "7 to 27": 29}, "modes_that_carry_the_most_heat": [{"branch": 3, "at": "q = (1/11, 0, 0)", "equivalent_wavevectors": 6, "frequency_cm-1": 54, "speed_km_per_s": 7.2, "lifetime_ps": 16, "percent_of_heat": 6.1}, {"branch": 2, "at": "q = (1/11, 0, 1/9)", "equivalent_wavevectors": 12, "frequency_cm-1": 38, "speed_km_per_s": 3.5, "lifetime_ps": 22, "percent_of_heat": 3.5}, {"branch": 3, "at": "q = (1/11, 0, 1/9)", "equivalent_wavevectors": 12, "frequency_cm-1": 63, "speed_km_per_s": 6.3, "lifetime_ps": 6.6, "percent_of_heat": 3.5}, {"branch": 3, "at": "q = (0, 0, 1/9)", "equivalent_wavevectors": 2, "frequency_cm-1": 41, "speed_km_per_s": 5.3, "lifetime_ps": 28, "percent_of_heat": 2.3}, {"branch": 2, "at": "q = (1/11, 0, 0)", "equivalent_wavevectors": 6, "frequency_cm-1": 30, "speed_km_per_s": 4.0, "lifetime_ps": 16, "percent_of_heat": 1.9}, {"branch": 1, "at": "q = (1/11, 0, 1/9)", "equivalent_wavevectors": 12, "frequency_cm-1": 35, "speed_km_per_s": 3.8, "lifetime_ps": 9.6, "percent_of_heat": 1.9}, {"branch": 2, "at": "q = (2/11, −1/11, 1/9)", "equivalent_wavevectors": 6, "frequency_cm-1": 50, "speed_km_per_s": 3.4, "lifetime_ps": 20, "percent_of_heat": 1.3}, {"branch": 3, "at": "q = (1/11, 1/11, 0)", "equivalent_wavevectors": 6, "frequency_cm-1": 90, "speed_km_per_s": 5.9, "lifetime_ps": 6.1, "percent_of_heat": 1.2}], "heat_capacity_weighted_anharmonic_linewidth_percent_of_frequency": 2.1, "cubic_forces_at_classical_thermal_displacements_percent_of_harmonic": 15, "four_phonon_percent_of_heat_carrying_phonons_scattering": 12, "tunnelling_percent_of_conductivity": 8}, "structure": {"cell": {"a": 4.845, "c": 4.903}, "sites": [["Cd", "1a", 0, 0, 0], ["As", "2d", "1/3", "2/3", 0.5], ["O", "6k", 0.3757, 0, 0.2915]], "relaxed_in": "r²SCAN", "starting_structure": "a measured one from the Crystallography Open Database"}, "ground_state": {"method": "r²SCAN", "program": "dft", "energy_above_hull_meV_per_atom": 0, "magnetic_order": "none"}, "notes_on_the_results": {"notes": ["The conductivity would be 14% higher without four-phonon scattering, and 1% lower in the relaxation-time approximation.", "Our own correction for the longest sound waves, which phono3py's mesh samples poorly, gives 8% of the conductivity.", "The grains' walls are taken to scatter every phonon. The conductivity in grains includes 0.45 W/(m K) of tunnelling, which was calculated again with the walls' scattering added to the modes' widths. The values by axis within one grain include tunnelling.", "Tunnelling isn't calculated again for the mean values without four-phonon scattering and with one isotope of each element, but is held at 0.45 W/(m K).", "By the fitted force constants, the lowest optical mode at Γ is 135 cm⁻¹, moving the atoms mostly perpendicular to c, with 68% of its kinetic energy on Cd, 20% on As and 12% on O; and the lowest mode of the waves that double the cell, at A, is 75 cm⁻¹, moving the atoms mostly perpendicular to c, with 63% of its kinetic energy on As and 37% on O. A mode can be low because its atoms are heavy, so these shares needn't show which atom is held most loosely.", "A separate calculation of its harmonic spectrum, by frozen waves, found no imaginary mode at its own wavevectors."]}, "run_times": {"this_property": ["Drawing of randomly displaced supercells: 1 s on 4 vCPUs (Intel Xeon).", "r²SCAN single point, 104 runs: from 9 s (27 atoms, 2×2×2 k-mesh) to 36 s (45 atoms, 12 k-points) on 4 vCPUs, summing to 32 min.", "r²SCAN DFPT permittivity and Born charges with their ground state (9 atoms, 5×5×5 k-mesh, further k-points of its own for the field's response): 23 s on 4 vCPUs (Intel Xeon).", "phono3py and FourPhonon, phonon Boltzmann transport with three-phonon scattering and randomly sampled four-phonon processes, after a fit of force constants to given forces (9 atoms, 1,089 three-phonon q-points): 4.1 min on 16 vCPUs (Intel Xeon).", "Together these used 3.3 vCPU-hours."]}}